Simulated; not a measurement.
{"formula": "HgGa2S4", "space_group": "I-4", "property": "the gap and the moments in HISS, a hybrid with two range separations", "method": {"name": "a middle-range hybrid, starting from the crystal as relaxed in r²SCAN", "program": "dft", "run_in": "HISS", "in_general": "HISS has exact exchange only at middle range (Lucero et al., 2012). Spin–orbit coupling and zero-point motion are left out. Allowing for those, in our tests it usually beat HSE06 in main-group semiconductors above 1.5 eV (tetrahedral ones mostly within 0.3), copper and silver halides, and wide-gap ionic crystals, though there it stays too narrow. Narrower gaps were too wide, and transition-metal oxides' by up to 3 eV. The DFT code gives the levels and the moments, and our own scripts find the band edges among them.", "caveats": ["The authors of HISS fitted its three parameters partly to the band gaps of a small set of solids, and this crystal may have been among them."]}, "notes": ["The DFT code calculated the crystal as relaxed in r²SCAN, with no atom moved, in HISS, which has exact exchange only at middle range, on PBE: at most 36%, where two electrons are 0.8 Å apart, and none where they meet or are far apart."], "values": {"band_gap_by_HISS_in_eV": 3.12, "excess_of_the_least_direct_gap_over_the_band_gap_by_HISS_in_eV": 0}, "structure": {"cell": {"a": 5.588, "c": 10.26}, "sites": [["Hg", "2a", 0, 0, 0], ["Ga", "2b", 0, 0, 0.5], ["Ga", "2c", 0, 0.5, 0.25], ["S", "8g", 0.2306, 0.2269, 0.6365]], "relaxed_in": "r²SCAN", "starting_structure": "a measured one from the Crystallography Open Database"}, "notes_on_the_results": {"notes": ["Band gap (HISS): 3.12 eV, direct, at Γ. r²SCAN's own gap is 2.05 eV, and direct."]}, "run_times": {"this_calculation": ["HISS single point with band energies (7 atoms, 4×4×4 k-mesh, bands at 1 k-point): 23 s on 16 vCPUs (AMD EPYC)."]}}